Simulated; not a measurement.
{"formula": "ZrRuSi", "space_group": "P-62m", "property": "surface energy and work function", "of": {"face": "(0 0 0 1)", "terminations": ["Zr3Si, with Ru3Si2 at 1.85 Å beneath it as cut", "Ru3Si2, with Zr3Si at 1.85 Å beneath it as cut"]}, "method": {"name": "r²SCAN on a slab", "program": "dft", "known_error": "In our r²SCAN tests, work functions were 0.2 eV too low on average and up to 0.7 (37 faces of 16 crystals), and five elements' mean surface energies within 21% of measurement; compounds' are untested."}, "notes": ["The surface stress is rough: in our test on one face of a metal, it went from 0.8 to 1.9 N/m with the mesh and the thickness.", "The cut breaks 23.3 Zr–Ru (2.93 to 3.04 Å), 15.5 Zr–Si (2.73 Å) and 7.8 Ru–Si (2.46 Å) bonds per nm², for the two new faces together.", "The slab's two sides differ, so its energy and stress are their means, and any pair of numbers is in the order of the terminations.", "The slab is bare and stoichiometric. A learned potential (PET-OMat) chose its cut and starting positions, from which r²SCAN relaxed it, with its middle held. A reconstruction may have been missed, and no other thickness was tried.", "The remaining notes are on the crystal's structure and ground state.", "A real form can lie above another if it is made at high pressure or temperature. DFT can also misrank two forms, as r²SCAN puts rutile above anatase, and hcp Co above bcc."], "values": {"mean_surface_energy_J_per_m2": 2.66, "work_function_eV": [3.87, 4.92], "mean_tensile_surface_stress_averaged_over_directions_N_per_m": 1.7, "outer_atoms_move_out_from_slab_middle_A": [{"Zr": -0.08, "Si": 0.09}, {"Ru": -0.29, "Si": 0.17}]}, "structure": {"cell": {"a": 6.681, "c": 3.694}, "sites": [["Zr", "3f", 0.4146, 0, 0], ["Ru", "3g", 0.7559, 0, 0.5], ["Si", "1a", 0, 0, 0], ["Si", "2d", "1/3", "2/3", 0.5]], "relaxed_in": "r²SCAN", "starting_structure": "a measured one from the Crystallography Open Database", "slab": {"atoms": 27, "thickness_A": 11.1, "surface_cell": {"a": 6.68, "b": 6.68, "gamma": 120.0}}}, "ground_state": {"method": "r²SCAN", "program": "dft", "energy_above_hull_meV_per_atom": 10, "magnetic_order": "none"}, "notes_on_the_results": {"notes": ["The remaining notes are on the crystal's structure and ground state.", "The crystal lies 10 meV per atom above another structure of this formula, one built by analogy with a form of HfRuSi, in space group Ima2."]}, "run_times": {"this_property": ["The learned potential PET-OMat, first guess at the structure, which DFT may not use (9 atoms): 9 s on 4 vCPUs (AMD EPYC).", "The learned potential PET-OMat, screening and relaxations of candidate slabs, 3 runs (at most 112 atoms): from 26 s (1 face) to 3.0 min (11 faces) on 16 vCPUs, summing to 4.5 min.", "r²SCAN relaxation in a fixed cell, 3 runs (cell with vacuum): from 27 s (27 atoms, 36 k-points, 5 steps) to 79 s (45 atoms, 25 k-points, 6 steps) on 16 vCPUs (AMD EPYC), summing to 2.8 min.", "r²SCAN single point, 3 runs (cell with vacuum): from 24 s (27 atoms, 81 k-points) to 63 s (45 atoms, 64 k-points) on 16 vCPUs (AMD EPYC), summing to 2.4 min.", "r²SCAN single point, 3 runs (9 atoms): from 28 s (1,458 k-points) to 2.9 min (1,728 k-points) on 4 vCPUs, summing to 4.6 min.", "Together these used 2.9 vCPU-hours.", "These runs were for 3 cuts of its faces together."]}}